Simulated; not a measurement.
{"title": "On InF₃(01-12), one In atom takes 1 dmae in exchange for the surface's halide", "sort": "ligand exchange", "process": "A model of a step in thermal atomic layer etching. Materials and reagents are varied systematically, so this pair needn't be a known or workable etch.", "surface": "InF₃(01-12). The reacting atom is one of the top In atoms, chosen for its low coordination. It starts with 6 F as neighbours, of which no F is terminal.", "notation": "Each energy is that of its equation's right side less the left, so it's negative where energy is released. What isn't in square brackets is a gas. dmae is 2-dimethylaminoethoxide.", "series": [{"series": "On fluorides and fluorinated surfaces, a metal atom takes 1 dmae in exchange for the surface's halide", "what_changes": "the surface", "here": "InF₃(01-12)"}, {"series": "On InF₃(01-12), one In atom takes 1 of an anionic ligand in exchange for the surface's halide", "what_changes": "the ligand", "here": "dmae"}, {"series": "On InF₃(01-12), one In atom takes one dmae after another", "what_changes": "their number", "here": 1}], "method": {"slab": "The slab was cut from the crystal, at r²SCAN+rVV10's lattice, as a stoichiometric and nonpolar one whose ending the learned potential PET-MAD chose. Both its sides were relaxed in r²SCAN+rVV10 before its lowest atoms were held. As it relaxed, the face rebuilt itself, so that its top octahedra share edges in pairs, and none has a terminal F. For this record DFT relaxed all but the 24 held atoms of the slab's 96 (In₂₄F₇₂), in a periodic cell of 11.46 by 11.74 Å at 61° (1.17 nm²) that is 30 Å high.", "dft": "Plane-wave PAW DFT in our DFT code, with a cutoff of 570 eV (around which the plane waves fade out), the Γ point alone, Gaussian smearing of 0.02 eV and a dipole correction. Each gas is one molecule in a box, at the same cutoff. Structures were converged on r²SCAN+rVV10's own forces, to 0.03 eV/Å unless a doubt says otherwise, by our optimiser, in which a learned potential only chooses the next point. Each energy is then a single point with a search for lower electronic states, magnetic ones included. The values in HSE06-D3(BJ), rev-vdW-DF2, RPBE and ωB97M-V are such single points on r²SCAN+rVV10's structures, and not those methods' own minima or saddles. RPBE has no dispersion term, so can put a state that dispersion binds, as it does a large adsorbed molecule, far too high.", "search": "Each changed surface was searched with the potential PET-MAD-S 1.6, learned from r²SCAN without spin, with D3(BJ) added, in 144 to 480 relaxations from random starts, short hot dynamics, ligands placed anew and hops of anions. Only forms in which every ligand is whole and bonded to the reacting atom, and no other metal atom has moved by over 1.6 Å, were counted. Those counts include a deeper search, from new starts and with more moves of anions, for the surface without its In atom and 3 F. The vacancy was also searched without the limit on moves, which found nothing over 0.1 eV below the given form. More starts were then made from these states' forms and their relatives' (with other ligands, or more or fewer, on this slab or a like one), and most were first relaxed and ranked with a second learned potential. Such a start led DFT to the given form of [the surface without its In atom and 3 F]. This record's counts and times leave out that ranking, and the starts that weren't kept. Molecules' shapes and spins were searched with the learned potential OrbMol-v2. DFT relaxed the lowest one or few of each, and its own lowest is given. A lower form may exist.", "crystal": "The bulk crystal is InF₃ in the space group R-3c, relaxed in r²SCAN+rVV10, with a 5×5×5 mesh of k-points."}, "known_errors": ["This sort missed our check against the temperatures at which chlorosilanes and TiCl₄ begin to etch fluoride powders, which tests only an order. Over 17 cases, the energy of an atom's whole removal from one flat face in r²SCAN+rVV10 put 28 of 38 like pairs (74%) in the measured order, where the mark was 75% and chance gives 50%. Those cases rest on seven slabs, and no other ligand or sort of surface was tested.", "A search with twice the effort and another seed led DFT to a form of one of the changed surfaces over 0.1 eV lower in 11 of 46 repeated cases (by up to 1.33 eV). Those repeats were made without any deeper search. On halides, slabs with 1.5 to 2.1 times the atoms changed 12 cases' energies by 0.076 eV on average (2.1% of their mean size), and by at most 0.22. VASP, on the same structures and where it found the same total moments, changed 26 cases' energies by 0.035 eV on average (1.3% of their mean size), and by at most 0.18. A finer k-mesh changed 24 cases' energies by 0.007 eV on average (0.2% of their mean size), and by at most 0.08.", "With two or more ligands on the atom, one search alone can miss a far lower form. ", "Molecules and crystals passed our check of the changes between like cases, against measured or tabulated enthalpies, which include the vibrations that these energies lack. r²SCAN+rVV10's mean errors, with their shares of the enthalpies' mean size, were 0.17 eV (5%) for 19 sublimations of halides, 0.10 eV (9%) for 13 gaseous dimers and adducts, 0.31 eV (33%) for 9 gas reactions that each exchange two to four F for Cl (half of it from InF₃ alone) and 0.33 eV (35%) for 4 reactions that form gaseous acetylacetonates. In the first two groups its values mostly lie above the enthalpies. On r²SCAN+rVV10's structures the four shares were 4, 8, 50 and 52% in HSE06-D3(BJ); 11, 10, 39 and 46% in rev-vdW-DF2; 43, 42, 41 and 53% in RPBE; 4, 5, 35 and 24% in ωB97M-V.", "Energies are electronic ones, extrapolated to no smearing, with no zero-point, thermal or entropy terms and no spin–orbit coupling. They hold for this slab and coverage, and the slab's size wasn't varied for this case.", "These are differences between minima. No barrier was calculated, nor any decomposition of the ligands, and each gas is the one written molecule, though some would condense or form larger ones."], "values": [{"quantity": "energy to take up the last ligand from its acid", "definition": "[the starting surface] + Hdmae → [the surface with 1 dmae on its In atom and 1 F fewer] + HF", "eV": {"r²SCAN+rVV10": -0.78, "HSE06-D3(BJ)": -0.8, "rev-vdW-DF2": -0.79, "RPBE": 0.18, "ωB97M-V": -0.81}, "agreement": "The 4 methods with dispersion agree on the sign, and span 0.03 eV, or 4% of r²SCAN+rVV10's value. RPBE, without dispersion, has the opposite sign to r²SCAN+rVV10."}, {"quantity": "energy for the atom to leave with its ligands", "definition": "[the surface with 1 dmae on its In atom and 1 F fewer] → [the surface without its In atom and 3 F] + InF₂(dmae)", "eV": {"r²SCAN+rVV10": 4.73, "HSE06-D3(BJ)": 4.35, "rev-vdW-DF2": 3.83, "RPBE": 1.82, "ωB97M-V": 4.6}, "agreement": "The 4 methods with dispersion agree on the sign, and span 0.90 eV, or 19% of r²SCAN+rVV10's value. RPBE, without dispersion, has the same sign as r²SCAN+rVV10."}, {"quantity": "energy for the atom to leave as its plain halide", "definition": "[the starting surface] → [the surface without its In atom and 3 F] + InF₃", "eV": {"r²SCAN+rVV10": 4.86, "HSE06-D3(BJ)": 4.41, "rev-vdW-DF2": 3.85, "RPBE": 2.49, "ωB97M-V": 4.68}, "agreement": "The 4 methods with dispersion agree on the sign, and span 1.01 eV, or 21% of r²SCAN+rVV10's value. RPBE, without dispersion, has the same sign as r²SCAN+rVV10."}, {"quantity": "energy of the whole removal from this site", "definition": "[the starting surface] + Hdmae → [the surface without its In atom and 3 F] + InF₂(dmae) + HF", "eV": {"r²SCAN+rVV10": 3.95, "HSE06-D3(BJ)": 3.55, "rev-vdW-DF2": 3.04, "RPBE": 1.99, "ωB97M-V": 3.79}, "agreement": "The 4 methods with dispersion agree on the sign, and span 0.91 eV, or 23% of r²SCAN+rVV10's value. RPBE, without dispersion, has the same sign as r²SCAN+rVV10."}, {"quantity": "energy of the whole removal from the bulk crystal", "definition": "[one In atom's share of the bulk crystal] + Hdmae → InF₂(dmae) + HF", "eV": {"r²SCAN+rVV10": 2.76, "HSE06-D3(BJ)": 2.47, "rev-vdW-DF2": 2.13, "RPBE": 1.45, "ωB97M-V": 2.62}, "agreement": "The 4 methods with dispersion agree on the sign, and span 0.63 eV, or 23% of r²SCAN+rVV10's value. RPBE, without dispersion, has the same sign as r²SCAN+rVV10."}], "notes": ["With 1 dmae, 1 of the surface's own F has gone to a new site, and that state's energy includes this, on which the methods can differ much."], "states": {"about": "All of these are r²SCAN+rVV10's, unless a key names another method. An atom's number is its place in the cell, and a bonded neighbour is any atom within about 1.3 times the sum of the covalent radii. A slab's gap and edges are those of the whole thin slab at its k-points, surface states and underside included, so they aren't the material's own. Where a molecule has no bound empty level, its LUMO is a state of its box. The dipole is the whole cell's, and is positive where its positive end is on top. Numbers differ from state to state. Positions are those of the reacting atom, its ligands and their bonded neighbours, or of the atoms around a vacancy, with the vacuum along +z.", "each": [{"state": "the starting surface", "formula": "In₂₄F₇₂", "bonded_neighbours_Å": {"In22": "F41 2.08, F42 2.08, F74 2.09, F86 2.09, F88 2.10, F91 2.13"}, "bonds_that_tie_it_to_the_surface_Å": {"In22": [2.08, 2.08, 2.09, 2.09, 2.1, 2.13]}, "bader_charges_e": {"In22": 2.23}, "gap_eV": {"r²SCAN+rVV10": 4.75, "HSE06-D3(BJ)": 6.19}, "band_edges_from_the_vacuum_eV": {"r²SCAN+rVV10": {"highest_filled": -9.62, "lowest_empty": -4.87}, "HSE06-D3(BJ)": {"highest_filled": -10.73, "lowest_empty": -4.55}}, "dipole_e_Å": -0.01, "positions_Å": "In22 2.01 -0.08 14.93; F41 0.46 1.10 15.64; F42 1.37 0.62 13.08; F74 3.32 1.38 15.64; F86 3.42 -1.03 13.72; F88 0.45 -1.48 14.90; F91 3.22 -1.28 16.20"}, {"state": "the surface with 1 dmae on its In atom and 1 F fewer", "formula": "In₂₄C₄H₁₀NOF₇₁", "other_starts_relaxed_by_dft_lie_higher_by_eV": [0.04, 0.04, 0.14], "bonded_neighbours_Å": {"In22": "F85 2.05, F41 2.08, F42 2.09, F87 2.12, O96 2.17, N99 2.31"}, "bonds_that_tie_it_to_the_surface_Å": {"In22": [2.05, 2.08, 2.09, 2.12]}, "ligands'_bonds_to_metal_atoms_Å": ["dmae: O96–In20 2.12, O96–In22 2.17, N99–In22 2.31"], "rise_from_its_starting_place_Å": 0.18, "bader_charges_e": {"In22": 2.12, "O96": -1.18, "N99": -1.08, "sum over the ligands": -0.44}, "gap_eV": {"r²SCAN+rVV10": 3.21, "HSE06-D3(BJ)": 4.37}, "band_edges_from_the_vacuum_eV": {"r²SCAN+rVV10": {"highest_filled": -7.14, "lowest_empty": -3.93}, "HSE06-D3(BJ)": {"highest_filled": -7.97, "lowest_empty": -3.6}}, "dipole_e_Å": 0.56, "positions_Å": "In20 4.91 2.44 14.88; In22 1.83 -0.01 15.11; F41 0.02 0.98 15.37; F42 1.51 0.56 13.13; F85 3.40 -1.09 14.34; F87 0.43 -1.59 14.88; O96 3.26 1.46 15.79; C97 3.18 1.66 17.21; C98 2.95 0.33 17.91; N99 1.72 -0.32 17.40; C100 1.71 -1.75 17.79; C101 0.51 0.32 17.97; H102 4.12 2.07 17.59; H103 2.38 2.38 17.42; H104 2.86 0.48 18.99; H105 3.78 -0.34 17.70; H106 1.66 -1.82 18.88; H107 2.62 -2.23 17.43; H108 0.84 -2.24 17.35; H109 -0.38 -0.14 17.56; H110 0.53 0.17 19.06; H111 0.50 1.38 17.75"}, {"state": "Hdmae", "formula": "C₄H₁₁NO", "bonded_neighbours_Å": {"H1": "O2 0.97"}, "bader_charges_e": {"H1": 0.57, "O2": -1.14, "N5": -1.05}}, {"state": "HF", "formula": "HF", "bonded_neighbours_Å": {"H1": "F2 0.92"}, "bader_charges_e": {"H1": 0.72, "F2": -0.72}}, {"state": "the surface without its In atom and 3 F", "formula": "In₂₃F₆₉", "other_starts_relaxed_by_dft_lie_higher_by_eV": [0.22, 0.49, 0.71, 0.75], "bonded_neighbours_Å": {"F41": "In21 2.05, In8 2.10", "In21": "F40 1.93, F34 2.05, F41 2.05, F81 2.09, F69 2.09", "F40": "In21 1.93", "F84": "In9 2.07, In23 2.17", "F72": "In20 2.10, In17 2.14", "In23": "F59 2.07, F75 2.09, F68 2.10, F87 2.10, F74 2.15, F84 2.17", "F87": "In23 2.10, In9 2.14", "In9": "F84 2.07, F77 2.09, F82 2.10, F88 2.10, F43 2.10, F87 2.14"}, "gap_eV": {"r²SCAN+rVV10": 3.93, "HSE06-D3(BJ)": 5.39}, "dipole_e_Å": -0.36, "positions_Å": "In9 -5.19 -0.58 14.92; In21 -0.12 1.24 14.42; In23 -7.16 -3.26 14.96; F40 -0.06 1.31 16.34; F41 1.30 0.51 13.12; F72 3.00 3.24 15.85; F84 -6.94 -1.30 14.07; F87 -6.02 -2.05 16.24"}, {"state": "InF₂(dmae)", "formula": "InC₄H₁₀NOF₂", "bonded_neighbours_Å": {"In1": "F2 1.96, F3 1.96, O4 2.02, N7 2.28"}, "bader_charges_e": {"In1": 1.95, "F2": -0.73, "F3": -0.74, "O4": -1.15, "N7": -1.1}, "homo_lumo_gap_eV": {"r²SCAN+rVV10": 4.29, "HSE06-D3(BJ)": 5.43}, "positions_Å": "In1 7.64 7.25 9.11; F2 7.94 6.48 10.89; F3 6.05 8.37 9.01; O4 8.43 6.35 7.48; C5 9.40 7.17 6.89; C6 10.22 7.94 7.92; N7 9.35 8.73 8.82; C8 10.04 9.06 10.08; C9 8.85 9.95 8.17; H10 8.95 7.87 6.16; H11 10.10 6.54 6.32; H12 10.95 8.61 7.43; H13 10.76 7.23 8.54; H14 9.36 9.62 10.72; H15 10.32 8.14 10.60; H16 10.93 9.66 9.89; H17 8.13 10.44 8.83; H18 9.68 10.63 7.96; H19 8.34 9.70 7.24"}, {"state": "InF₃", "formula": "InF₃", "bonded_neighbours_Å": {"In1": "F4 1.92, F3 1.92, F2 1.92"}, "bader_charges_e": {"In1": 2.05, "F4": -0.68}}]}, "run_times": ["r²SCAN+rVV10 relaxation in our DFT code, with the learned potential PET-MAD choosing the steps, 15 runs (92 to 111 atoms): 27 to 88 s each on 16 vCPUs (AMD EPYC, AMD EPYC 9755, Intel Xeon).", "r²SCAN+rVV10 single point in our DFT code, with a search for lower electronic states, 15 runs (92 to 111 atoms): 34 to 221 s each on 16 vCPUs (AMD EPYC, AMD EPYC 9755, Intel Xeon).", "search for low forms with the learned potential PET-MAD and D3(BJ), 5 runs (92 to 111 atoms): 913 to 2,732 s each on 16 vCPUs (AMD EPYC, Intel Xeon).", "search for low forms with the learned potential PET-MAD and D3(BJ) (96 atoms): 1,426 s on 32 vCPUs (AMD EPYC).", "rev-vdW-DF2 single point in our DFT code, with a search for lower electronic states, 4 runs (92 to 111 atoms): 29 to 198 s each on 16 vCPUs (AMD EPYC, AMD EPYC 9755, Intel Xeon).", "RPBE single point in our DFT code, with a search for lower electronic states, 4 runs (92 to 111 atoms): 19 to 54 s each on 16 vCPUs (AMD EPYC, AMD EPYC 9755, Intel Xeon).", "HSE06-D3(BJ) single point in our DFT code, with a search for lower electronic states, 2 runs (92 to 96 atoms): 15 s each on one H200.", "ωB97M-V single point in our DFT code, with a search for lower electronic states, 2 runs (92 to 96 atoms): 20 to 52 s each on one H200.", "HSE06-D3(BJ) single point in our DFT code, with a search for lower electronic states (111 atoms): 304 s on 16 vCPUs (Intel Xeon).", "ωB97M-V single point in our DFT code, with a search for lower electronic states (111 atoms): 1,287 s on 16 vCPUs (AMD EPYC).", "search for a molecule's low forms with the learned potential OrbMol-v2, 4 runs (2 to 19 atoms): 16 to 55 s each on 8 vCPUs (AMD EPYC).", "r²SCAN+rVV10 relaxation of a molecule in our DFT code, with the learned potential OrbMol-v2 choosing the steps, 4 runs (2 to 19 atoms): 12 to 34 s each on 16 vCPUs (AMD EPYC).", "r²SCAN+rVV10 single point of a molecule in our DFT code, with a search for lower electronic states, 3 runs (2 to 17 atoms): 32 to 51 s each on 8 vCPUs (AMD EPYC).", "rev-vdW-DF2 single point of a molecule in our DFT code, with a search for lower electronic states, 3 runs (2 to 17 atoms): 18 to 31 s each on 8 vCPUs (AMD EPYC).", "RPBE single point of a molecule in our DFT code, with a search for lower electronic states, 3 runs (2 to 17 atoms): 9 to 18 s each on 8 vCPUs (AMD EPYC).", "HSE06-D3(BJ) single point of a molecule in our DFT code, with a search for lower electronic states (17 atoms): 17 s on one H200.", "ωB97M-V single point of a molecule in our DFT code, with a search for lower electronic states (17 atoms): 19 s on one H200.", "HSE06-D3(BJ) single point of a molecule in our DFT code, with a search for lower electronic states, 2 runs (2 to 4 atoms): 19 to 23 s each on 8 vCPUs (AMD EPYC).", "ωB97M-V single point of a molecule in our DFT code, with a search for lower electronic states, 2 runs (2 to 4 atoms): 58 to 66 s each on 8 vCPUs (AMD EPYC).", "HSE06-D3(BJ) single point in our DFT code, with a search for lower electronic states (92 atoms): 12 s on one H100.", "ωB97M-V single point in our DFT code, with a search for lower electronic states (92 atoms): 25 s on one H100.", "r²SCAN+rVV10 single point of a molecule in our DFT code, with a search for lower electronic states (19 atoms): 57 s on 16 vCPUs (AMD EPYC).", "rev-vdW-DF2 single point of a molecule in our DFT code, with a search for lower electronic states (19 atoms): 35 s on 16 vCPUs (AMD EPYC).", "RPBE single point of a molecule in our DFT code, with a search for lower electronic states (19 atoms): 19 s on 16 vCPUs (Intel Xeon).", "HSE06-D3(BJ) single point of a molecule in our DFT code, with a search for lower electronic states (19 atoms): 57 s on 16 vCPUs (AMD EPYC).", "ωB97M-V single point of a molecule in our DFT code, with a search for lower electronic states (19 atoms): 240 s on 16 vCPUs (Intel Xeon).", "r²SCAN+rVV10 single point of the bulk crystal in our DFT code, with a search for lower electronic states (8 atoms): 4 s on 16 vCPUs (AMD EPYC).", "rev-vdW-DF2 single point of the bulk crystal in our DFT code, with a search for lower electronic states (8 atoms): 5 s on 16 vCPUs (AMD EPYC).", "RPBE single point of the bulk crystal in our DFT code, with a search for lower electronic states (8 atoms): 4 s on 16 vCPUs (AMD EPYC).", "HSE06-D3(BJ) single point of the bulk crystal in our DFT code, with a search for lower electronic states (8 atoms): 83 s on 16 vCPUs (AMD EPYC).", "ωB97M-V single point of the bulk crystal in our DFT code, with a search for lower electronic states (8 atoms): 22 s on one H200."]}